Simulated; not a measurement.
{"formula": "NaLi3Th2Se6", "space_group": "C2/m", "property": "electric field gradients and quadrupole couplings", "method": {"name": "r²SCAN", "program": "dft", "known_error": "In our tests on 74 crystals, 83 quadrupole couplings of various elements lay typically 10% from the measured ones, and within 25% four times in five, though small ones can be far off."}, "notes": ["The gradients are for atoms at rest. Vzz is the tensor's principal value of largest size. A coupling is the size of eQVzz/h, for the isotope's tabulated quadrupole moment Q (Stone, IAEA, INDC(NDS)-0833, 2021). A site's number counts its element's sites in the structure's order.", "Spin–orbit coupling is left out, which can move the gradients at and beside Th. In our tests it moved some heavy elements' by next to nothing, and Bi's in Bi₂Se₃ by over half.", "We haven't compared a gradient at Th with measurement, so the known error doesn't cover it.", "The remaining notes are on the crystal's structure and ground state.", "The gap in r²SCAN is typically 20 to 30% too narrow, by our tests."], "caution": "Some of these results are doubtful; see the notes after them.", "structure": {"cell": {"a": 17.502, "b": 4.238, "c": 8.222, "beta": 101.76}, "sites": [["Na", "2a", 0, 0, 0], ["Li", "2c", 0, 0, 0.5], ["Li", "4i", 0.3407, 0, 0.1647], ["Th", "4i", 0.3442, 0, 0.6808], ["Se", "4i", 0.1681, 0, 0.5757], ["Se", "4i", 0.1748, 0, 0.0893], ["Se", "4i", 0.4954, 0, 0.2603]], "relaxed_in": "r²SCAN", "starting_structure": "a calculated one from the Alexandria database"}, "values": {"sites": {"Na": {"Vzz_1e21_V_per_m2": 0.21, "asymmetry": 0.11, "Vzz_axis": "along a", "isotope": "23Na", "quadrupole_coupling_size_MHz": 0.533, "highest_NQR_line_MHz": 0.267}, "Li1": {"Vzz_1e21_V_per_m2": 0.076, "asymmetry": 0.29, "isotope": "7Li", "quadrupole_coupling_size_MHz": 0.074, "highest_NQR_line_MHz": 0.037}, "Li2": {"Vzz_1e21_V_per_m2": -0.113, "asymmetry": 0.14, "isotope": "7Li", "quadrupole_coupling_size_MHz": 0.109, "highest_NQR_line_MHz": 0.055}, "Th": {"Vzz_1e21_V_per_m2": 9.63, "asymmetry": 0.44, "isotope": "229Th", "quadrupole_coupling_size_MHz": 724, "highest_NQR_line_MHz": 210}, "Se1": {"Vzz_1e21_V_per_m2": -0.8, "asymmetry": 0.6}, "Se2": {"Vzz_1e21_V_per_m2": 0.94, "asymmetry": 0.98}, "Se3": {"Vzz_1e21_V_per_m2": -5.2, "asymmetry": 0.28}}}, "ground_state": {"method": "r²SCAN", "program": "dft", "energy_above_hull_meV_per_atom": 43, "magnetic_order": "none"}, "notes_on_the_results": {"notes": ["Where the asymmetry is near 1, Vzz's sign and axis say little."]}, "run_times": {"this_property": ["r²SCAN single point with electric field gradients (12 atoms, 162 k-points): 18 s on 16 vCPUs (Intel Xeon)."]}}